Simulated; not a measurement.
{"formula": "Y5Mg", "space_group": "Cm", "property": "magnetic moments under pressure", "method": {"name": "r²SCAN, from cells of slightly less and more volume with the shape and atoms relaxed, at 0 K", "program": "dft", "known_error": "In our tests of r²SCAN on three strongly magnetic metals, the net moment's fall with pressure was within 12% of the measured one in two of them, but three times too small in YFe₂, and in 29 crystals whose d ln m/d ln V was 1 or more, another meta-GGA found no magnetic order in half, and typically differed by a factor of two in the rest."}, "notes": ["The remaining notes are on the crystal's structure and ground state.", "r²SCAN can give a metal moments that are too large, or that the real one lacks, and can choose the wrong order."], "caution": "The crystal's structure or ground state is in some doubt; see the notes after the results.", "structure": {"cell": {"a": 12.936, "b": 3.629, "c": 8.404, "beta": 105.38}, "sites": [["Y", "2a", 0, 0, 0], ["Y", "2a", 0.0343, 0, 0.6105], ["Y", "2a", 0.3138, 0, 0.6843], ["Y", "2a", 0.3672, 0, 0.2589], ["Y", "2a", 0.6523, 0, 0.3436], ["Mg", "2a", 0.7082, 0, 0.9421]], "relaxed_in": "r²SCAN", "starting_structure": "a calculated one from the Alexandria database"}, "values": {"log_moment_slope_with_log_volume": 0.66, "hydrostatic_bulk_modulus_GPa": 39.7}, "ground_state": {"method": "r²SCAN", "program": "dft", "energy_above_hull_meV_per_atom": 46, "magnetic_order": "antiferromagnetic"}, "notes_on_the_results": {"notes": ["With 2% less and more volume (steps of 0.02 in ln V), and the shape and atoms relaxed, in the same magnetic order, the pressure changes by +0.82 and −0.77 GPa, which is a bulk modulus of 39.7 GPa. Each 1% of volume changes a by 0.36%, b by 0.28% and c by 0.36%, and the angles too.", "The integral of the spin density's size, which is 0.46 μB per atom, changes by −1.43% when squeezed and by +1.23% when stretched, so d ln m/d ln V is 0.66.", "The remaining notes are on the crystal's structure and ground state.", "Another structure of this formula, one from Alexandria in space group P4/mmm, lies 12 meV per atom below the crystal."]}, "run_times": {"this_property": ["r²SCAN relaxation in a fixed cell, 9 runs (12 atoms, 240 k-points, spin-polarised): from 86 s to 2.8 min (both of those: 4 steps) on 16 vCPUs, summing to 18 min."]}}